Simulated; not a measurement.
{"formula": "Ti2IrCu", "space_group": "Cmcm", "property": "orbital make-up of the electronic states", "method": {"name": "r²SCAN, with Löwdin's projections of the states", "program": "our DFT code", "known_error": "In our tests on 61 crystals, our DFT code and VASP agreed within 0.05 eV on a centre and 1 point on a share nine times in ten, but another choice of orbitals often changes a share by 10 to 60% of itself, and typically moves a centre by 0.1 eV, or by 0.3 for an early metal's d and 0.7 for a metal's p."}, "notes": ["Our DFT code projects the states on free atoms' orbitals, made orthogonal by Löwdin's method, and our own script averages over energy, so counts and shares are approximate.", "A shell's centre is the mean energy of the middle 80% of its filled states, over all its element's atoms, and its marks are the means around their 10% and 90% points. Its count includes its share of the bonds, so a formally empty shell has one too.", "Energies are from the Fermi level, and states are counted down to −12 eV, or −17 for Ti 3d. A shell may have gaps between its marks, so its centre is a mean and needn't be a level. Weight in a distant band can pull a mark far out, and the centre too.", "Densities of states are of both spins, and are converged to about 5%, except beside narrow peaks and in dips. Those at the Fermi level are averaged over about 0.1 eV, so beside a steep edge they take in its tail.", "The rest of the states lies in shells that aren't named, such as most elements' outer s, or in no orbital, as between the atoms. Most metals' empty p shells aren't projected on, so their neighbours' counts and shares take in part of that weight.", "These states are calculated without spin–orbit coupling, which would split Ir 5d."], "values": {"filled_shells": {"Ti 3d": {"electrons_per_atom": 2.9, "centre_eV": -2.4, "lower_mark_eV": -5.0, "upper_mark_eV": -0.3}, "Ir 5d": {"electrons_per_atom": 7.9, "centre_eV": -3.8, "lower_mark_eV": -5.1, "upper_mark_eV": -2.3}, "Cu 3d": {"electrons_per_atom": 9.7, "centre_eV": -3.43, "lower_mark_eV": -4.3, "upper_mark_eV": -2.3}}, "states_at_the_fermi_level_per_eV_per_atom": 0.56, "mean_states_per_eV_per_atom_in_ranges_from_the_fermi_level": {"−1.5 to 0 eV": 0.66, "−0.3 to 0 eV": 0.68, "0 to 0.3 eV": 0.47, "0 to 1.5 eV": 1.37}, "shares_at_the_fermi_level_percent": {"Ti 3d": 67, "Ir 5d": 7, "Cu 3d": 6, "the rest": 21}, "states_at_the_fermi_level_per_eV_per_atom_of_its_element": {"Ti 3d": 0.74, "Ir 5d": 0.15, "Cu 3d": 0.13}}, "structure": {"cell": {"a": 6.309, "b": 8.628, "c": 4.285}, "sites": [["Ti", "8g", 0.2481, 0.1269, 0.25], ["Ir", "4c", 0, 0.3707, 0.25], ["Cu", "4c", 0, 0.8847, 0.25]], "relaxed_in": "r²SCAN", "starting_structure": "a calculated one from the Alexandria database"}, "ground_state": {"method": "r²SCAN", "program": "our DFT code", "energy_above_hull_meV_per_atom": 10, "magnetic_order": "none"}, "notes_on_the_results": {"notes": ["Within 1.5 eV of the Fermi level the density of states, per eV and atom and averaged over about 0.1 eV, is highest (2.09) at +1.20 eV. Within 1.5 eV of the Fermi level it is lowest (0.44) at +0.20 eV."]}, "run_times": {"this_property": ["Our DFT code, r²SCAN single point with density of states (8 atoms, 392 k-points, 2,535-point k-mesh for the density of states): 17 s on 16 vCPUs (AMD EPYC)."]}}